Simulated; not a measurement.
{"formula": "PaFeSi2", "space_group": "Pnma", "property": "orbital make-up of the electronic states", "method": {"name": "r²SCAN, with Löwdin's projections of the states", "program": "our DFT code", "known_error": "In our tests on 61 crystals, our DFT code and VASP agreed within 0.05 eV on a centre and 1 point on a share nine times in ten, but another choice of orbitals often changes a share by 10 to 60% of itself, and typically moves a centre by 0.1 eV, or by 0.3 for an early metal's d and 0.7 for a metal's p."}, "notes": ["Our DFT code projects the states on free atoms' orbitals, made orthogonal by Löwdin's method, and our own script averages over energy, so counts and shares are approximate.", "A shell's centre is the mean energy of the middle 80% of its filled states, over all its element's atoms, and its marks are the means around their 10% and 90% points. Its count includes its share of the bonds, so a formally empty shell has one too.", "Energies are from the Fermi level, and states are counted down to −12 eV, or −17 for Pa 6d and Si 3p. A shell may have gaps between its marks, so its centre is a mean and needn't be a level. Weight in a distant band can pull a mark far out, and the centre too.", "In reality the 5f states of Pa are much changed by spin–orbit coupling and by correlation, which are left out, so their figures are only a rough guide.", "Densities of states are of both spins, and are converged to about 5%, except beside narrow peaks and in dips. Those at the Fermi level are averaged over about 0.1 eV, so beside a steep edge they take in its tail.", "The rest of the states lies in shells that aren't named, such as most elements' outer s, or in no orbital, as between the atoms. Most metals' empty p shells aren't projected on, so their neighbours' counts and shares take in part of that weight.", "The d shell of Pa is wide enough to take in part of the neighbours' states, so its weight in the filled states and at the Fermi level can be too high.", "The remaining notes are on the crystal's structure and ground state.", "Few compounds of Pa have been made, so a missing competing phase is likelier than usual.", "DFT can miss strong correlation in the 5f bands of protactinium, so the real states at the Fermi level may be quite different.", "r²SCAN can give a metal moments that are too large, or that the real one lacks, and can choose the wrong order."], "structure": {"cell": {"a": 6.469, "b": 4.002, "c": 9.942}, "sites": [["Pa", "4c", 0.1757, 0.25, 0.1214], ["Fe", "4c", 0.4987, 0.25, 0.8885], ["Si", "4c", 0.1507, 0.25, 0.8188], ["Si", "4c", 0.1875, 0.25, 0.4161]], "relaxed_in": "r²SCAN", "starting_structure": "a calculated one from the Alexandria database"}, "values": {"filled_shells": {"Pa 6d": {"electrons_per_atom": 3.4, "centre_eV": -3.31, "lower_mark_eV": -8.6, "upper_mark_eV": -0.7}, "Pa 5f": {"electrons_per_atom": 1.6, "centre_eV": -1.2, "lower_mark_eV": -4.1, "upper_mark_eV": -0.1}, "Fe 3d": {"electrons_per_atom": 7.0, "centre_eV": -1.93, "lower_mark_eV": -4.1, "upper_mark_eV": -0.6}, "Si 3p": {"electrons_per_atom": 2.6, "centre_eV": -3.64, "lower_mark_eV": -7.3, "upper_mark_eV": -1.2}}, "states_at_the_fermi_level_per_eV_per_atom": 0.69, "mean_states_per_eV_per_atom_in_ranges_from_the_fermi_level": {"−1.5 to 0 eV": 0.95, "−0.3 to 0 eV": 0.73, "0 to 0.3 eV": 0.61, "0 to 1.5 eV": 1.85}, "shares_at_the_fermi_level_percent": {"Pa 5f": 46, "Fe 3d": 26, "Pa 6d": 12, "Si 3p": 11, "the rest": 5}, "states_at_the_fermi_level_per_eV_per_atom_of_its_element": {"Pa 6d": 0.34, "Pa 5f": 1.26, "Fe 3d": 0.72, "Si 3p": 0.15}}, "ground_state": {"method": "r²SCAN", "program": "our DFT code", "energy_above_hull_meV_per_atom": 0, "magnetic_order": "antiferromagnetic"}, "notes_on_the_results": {"notes": ["Within 1.5 eV of the Fermi level the density of states, per eV and atom and averaged over about 0.1 eV, is highest (4.21) at +1.35 eV. Within 1.5 eV of the Fermi level it is lowest (0.58) at +0.30 eV."]}, "run_times": {"this_property": ["Our DFT code, r²SCAN single point with density of states (32 atoms, 144 k-points, 576-point k-mesh for the density of states, spin-polarised): 46 min on 16 vCPUs (Intel Xeon)."]}}